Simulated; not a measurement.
{"step": "CH3N* → CH3* + N*", "face": "δ-Ni₂Si(100)", "about": "Part of a network of reactions for the thermal atomic layer deposition of Ni2Si on itself. The slab was cut from the crystal at rev-vdW-DF2's lattice (a = 5.016, b = 3.715, c = 7.040 Å), and is 6.9 Å thick, with its lowest 44% of atoms held and Ni outermost. In rev-vdW-DF2 it had the lowest surface energy, by only 1 to 3%, of 57 endings of 9 low-index faces that aren't polar, each in its smallest cell, at chemical potentials midway between those of the film's equilibria with its two neighbouring solids. In rev-vdW-DF2's tests of this slab with Cl, CO and an adatom, a finer k-mesh than the energies' moved an energy of adsorption by up to 0.007 eV (0.5%), a wider cell (where the site was the same) by 0.009 eV (0.7%), and more held layers by 0.07 eV (5.0%), where the percentages are of those energies' mean size. The film is taken to be this form of the crystal, though it may grow in another, or be amorphous.", "method": "Plane-wave PAW DFT in our DFT code. rev-vdW-DF2 made the structures and vibrations, from starts that learned potentials proposed, and r²SCAN+rVV10, optB88-vdW and RPBE are single points on those structures. optB88-vdW is close kin to rev-vdW-DF2, so their agreement shows little, and RPBE has no dispersion, so it binds large fragments too weakly. A star marks what is adsorbed. Each fragment is alone in its cell on a clean face, where a film that grows is crowded and rough. Energies are electronic, with no zero-point energy unless they say so. The slab is Ni48Si24, with its lowest 32 atoms held, in a cell of 1.05 nm² by 22.5 Å, with a dipole correction. Its k-mesh is 2×2 shifted for structures and 3×3 for energies, which are extrapolated from a Gaussian smearing of 0.2 eV. Each energy had a search for lower electronic states. rev-vdW-DF2's also tested for a magnet, and the other methods have spin only where it found one. Wavenumbers are with the slab held still, so by the reduced mass the stretch of a bond to one of its atoms is too low, by up to about half where that atom is much the lighter. Reactants and products are each at their lowest found, and apart, from runs that aren't among those timed here. Atoms count as bonded within 1.22 times the sum of their covalent radii plus 0.1 Å, and hollows of different stacking aren't told apart.", "search": "The learned potential PET-MAD began 18 scans and 40 guesses with the bonds half made, and refined the lowest, which it also tried at 24 other places. Another learned potential climbed from 32 copies of the lowest tops. DFT tried 2 of the lowest paths, and a lower one may exist. Moves between sites and conformers are taken to be faster than the step. One calculator jumped between all these structures, which is the likely cause of any warning on its trajectory's energy.", "known_errors": ["Against 15 barriers of small molecules on Ru, Rh, Ir and NiAl, derived from measurements (three are those of functionals that match molecular beams, one of them RPBE), the mean absolute error was 0.41 eV (46% of the mean size) in rev-vdW-DF2, 0.50 (55%) in r²SCAN+rVV10, 0.35 (39%) in optB88-vdW and 0.16 (18%) in RPBE. On average rev-vdW-DF2 put the 7 from the gas 0.56 eV (77%) too low, the 5 splittings on the surface 0.29 eV (31%) too low and the 3 recombinations 0.28 eV (22%) too high. In rev-vdW-DF2, 29 differences between them of over 0.2 eV (0.87 on average) were 58% off, and 86% had the right sign. So rev-vdW-DF2 missed our pass mark (0.2 eV and 25%, with differences under 50% off and 85% right in sign). RPBE met it. Trends between faces are barely tested. No measured case had a halogen, a precursor or a large ligand, or was on Mo or a silicide.", "A random 162 steps were searched again on PET-MAD alone, about three times as hard and from another seed. In rev-vdW-DF2 its top was over 0.1 eV lower (about 14% of a typical barrier) in 24, and that much higher in 11. Only 10 of the lower ones were converged saddles that lead to the products, and those were at most 0.5 eV lower.", "As a test of the program alone, VASP made r²SCAN+rVV10 single points on the same structures for 1099 steps of smaller fragments without spin. Its barriers differed from our DFT code's by a mean 0.004 eV (0.6% of their mean size), and by at most 0.03."], "outcome": "The top is a saddle that was converged on DFT's forces, with a negative curvature along its mode. DFT relaxations from its two sides gave the structures before and after it. Those could stop at 0.05 eV/Å, so either may be a shelf and no true minimum.", "top_above_the_reactants_eV": {"rev-vdW-DF2": 1.42, "r²SCAN+rVV10": 1.41, "optB88-vdW": 1.48, "RPBE": 1.59, "range": "0.18 eV, 12% of their mean size (0.07 eV without RPBE)"}, "reaction_energy_eV": {"rev-vdW-DF2": 0.37, "r²SCAN+rVV10": 0.19, "optB88-vdW": 0.44, "RPBE": 0.55, "range": "0.36 eV, 93% of their mean size (0.25 eV without RPBE)", "signs": "agree"}, "rates": {"about": "By transition-state theory, at kT/h over the highest in free energy of the top and the two sides, with no tunnelling, diffusion or count of equivalent paths. Where two fragments meet, a constant is per site, and is to be multiplied by both coverages. The adsorbate's atoms vibrate harmonically on a rigid slab, with imaginary modes and those under 50 cm⁻¹ raised to that, which understates the entropy of what is loosely bound.", "°C": [200, 300, 400], "forward": {"rev-vdW-DF2_zero_point_change_to_the_top_eV": -0.11, "rev-vdW-DF2_prefactor_over_the_top_at_300_°C_per_s": "8.2e+12", "log10_rate_constant_per_s": {"rev-vdW-DF2": [-1.1, 1.4, 3.2], "r²SCAN+rVV10": [-1.0, 1.5, 3.3], "optB88-vdW": [-1.8, 0.9, 2.7], "RPBE": [-2.9, -0.1, 1.9], "range": [1.9, 1.6, 1.4], "range_without_RPBE": [0.8, 0.6, 0.6]}}, "backward": {"rev-vdW-DF2_zero_point_change_to_the_top_eV": -0.01, "rev-vdW-DF2_prefactor_over_the_top_at_300_°C_per_s": "1.3e+13", "log10_rate_constant_per_s": {"rev-vdW-DF2": [2.0, 4.0, 5.4], "r²SCAN+rVV10": [0.2, 2.5, 4.1], "optB88-vdW": [2.1, 4.1, 5.5], "RPBE": [2.2, 4.1, 5.5], "range": [2.0, 1.6, 1.4], "range_without_RPBE": [1.9, 1.6, 1.4]}}}, "in_rev-vdW-DF2": {"apart": {"CH3N*": "N to 2 Ni and 1 Si", "CH3*": "C to 1 Ni and 1 Si; H to 1 Ni", "N*": "N to 3 Ni and 1 Si"}, "along_the_path": {"before": {"eV_against_the_top_on_the_structures_mesh": -1.13, "parting_C1–N5_Å": 1.47, "bonded": "N to 2 Ni and 1 Si"}, "top": {"eV_against_the_top_on_the_structures_mesh": 0.0, "parting_C1–N5_Å": 2.0, "bonded": "C to 1 Ni; N to 3 Ni and 1 Si"}, "after": {"eV_against_the_top_on_the_structures_mesh": -0.65, "parting_C1–N5_Å": 2.95, "bonded": "C to 1 Ni; N to 3 Ni and 1 Si"}}, "at_the_top": {"bonds_to_the_slab_Å": {"C1–Ni(s)": [2.04], "N5–Si(s)": [1.79], "N5–Ni(s)": [1.88, 1.89, 2.07]}, "own_bonds_Å": {"C1–H2": 1.12, "C1–H3": 1.09, "C1–H4": 1.09}, "bader_charge_e": -1.23, "bader_charges_e": {"C1": -0.07, "H2": 0.04, "H3": 0.05, "H4": 0.06, "N5": -1.31}, "work_function_eV": {"clean": 4.95, "with_it": 4.6}, "d_band_centre_of_the_bonded_atoms_when_clean_eV": -1.52, "largest_move_of_a_slab_atom_Å": 0.4, "wavenumbers_cm-1": "419i 88 220 258 336 450 565 707 815 1111 1334 1392 2796 3058 3138", "structure_Å": "C1 0.00 0.00 2.01; H2 -0.90 0.65 2.13; H3 0.90 0.50 2.38; H4 -0.16 -0.99 2.43; N5 0.88 -0.71 0.36; Ni(s) -0.66 0.34 0.11; Ni(s) 0.01 -1.60 -1.29; Si(s) 1.70 0.18 -0.96; Ni(s) 1.99 -2.20 0.06"}}, "run_times": ["a search for a fragment's poses with the learned potential PET-MAD (77 atoms): 148 s on 16 vCPUs (AMD EPYC).", "a search for a step's saddles with the learned potential PET-MAD (77 atoms): 2,131 s on 16 vCPUs (Intel Xeon).", "rev-vdW-DF2 search for a saddle and its ends in our DFT code, with the learned potential PET-MAD choosing the steps (77 atoms): 657 s on 16 vCPUs (Intel Xeon).", "rev-vdW-DF2 relaxation of a slab in our DFT code (72 atoms): 23 s on 16 vCPUs (AMD EPYC).", "rev-vdW-DF2 single point on a slab in our DFT code, with a search for lower electronic states, 3 runs (72 to 77 atoms): 21 to 494 s each on 16 vCPUs (AMD EPYC, Intel Xeon).", "r²SCAN+rVV10 single point on a slab in our DFT code, with a search for lower electronic states, 2 runs (72 to 77 atoms): 89 to 120 s each on 16 vCPUs (AMD EPYC).", "optB88-vdW single point on a slab in our DFT code, with a search for lower electronic states, 2 runs (72 to 77 atoms): 32 to 54 s each on 16 vCPUs (AMD EPYC).", "RPBE single point on a slab in our DFT code, with a search for lower electronic states, 2 runs (72 to 77 atoms): 26 to 36 s each on 16 vCPUs (AMD EPYC).", "searches for saddles and their ends with a learned potential, and not DFT (77 atoms): 9 s on one shared H100.", "rev-vdW-DF2 force constants of an adsorbate by finite differences in our DFT code (77 atoms): 368 s on 16 vCPUs (AMD EPYC)."]}